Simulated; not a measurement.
{"material": "amorphous SiO₂/largely crystalline HfO₂ with an oxide layer of 75% W and 25% Sr", "family": "dipole layers between amorphous silica and largely crystalline hafnia", "design": {"dopant": "W", "codopant": "Sr", "share": 25}, "added_cations_1e14_per_cm2": {"Sr": 1.81, "W": 5.44}, "method": "Learned potentials made this structure. NEP89 quenched the two films, and PET-MAD relaxed them, and then, with every mass set to 25 u, melted the middle of the stack at 5000 K, held it at 3200 K for 4.5 ps, cooled it to 1400 K in 9 ps and then to 100 K, and relaxed it. r²SCAN at 500 eV (PAW, Γ point, dipole correction) then relaxed it for up to 12 steps, towards 0.12 eV/Å. Atoms tagged 0 stayed where the potentials put them, and those tagged 2 moved as one body. The undoped stacks' and crystalline oxides' values were calculated beforehand in the DFT code, with the same PAW files. A threshold shift is the vacuum step of a blank, which is the same stack with a layer of HfO₂, less this stack's.", "check_against_measurements": "This method missed its check: for six elements, differences between mean shifts were 0.32 V off, where 0.25 was allowed and predicting no change gives 0.44. That supports a large change's direction, and not its size. The other quantities are unchecked. Measured with Sr alone, in other stacks: the most negative of five caps of unknown dose (Kirsch et al., Applied Physics Letters, 2008), whose shifts were 0.25 to 0.6 V in size (Sivasubramani et al., VLSI Symposium 2007). No measured shift was compared for W.", "limits": "There is no silicon channel, gate metal or fixed charge, and the layer was put at the interface by hand. The potentials have no explicit long-range electrostatics. PET-MAD's energies favour large dipoles more than r²SCAN's do, so it probably exaggerates differences between layers. The slab's free faces can set its gap. The melt's height is fixed by an assumed volume for each oxide, which the added thickness mostly repeats.", "note": "This is one small glass. Its step scatters from glass to glass by 0.6 to 1.2 V, depending on the layer, so only the mean of many is a prediction. A state's shares are as the DFT code divides it among the atoms, and another division would give other shares.", "zero_of_the_shifts": "The blank only adds HfO₂ to HfO₂, which should shift nothing, yet its vacuum step lies 0.26 ± 0.05 V from that of the stack with no layer, for an unknown cause. So the zero of these shifts is unsure by about that much, and those from the blank were mostly more negative than the measured ones.", "threshold_shift_of_all_cells_V": {"mean": -0.501, "standard_error": 0.077, "cells": 128, "mean_from_the_stack_with_no_layer": -0.236}, "r2SCAN": {"vacuum_step_hafnia_less_silica_eV": -0.404, "slab_gap_eV": 3.251, "highest_filled_state_shares": {"Si": 0.0, "O": 0.95, "Hf": 0.05, "Sr": 0.0, "W": 0.0}, "lowest_empty_state_shares": {"Si": 0.0, "O": 0.41, "Hf": 0.07, "Sr": 0.0, "W": 0.52}, "threshold_shift_V": -1.618, "largest_force_left_eV_per_angstrom": 0.103, "dopants": {"Sr": {"effective_coordination_number": 6.7, "oxygen_bond_angstrom": 2.623, "share_of_its_oxygens_on_Si": 0.0, "share_of_its_oxygens_on_Hf": 0.54}, "W": {"effective_coordination_number": 4.35, "oxygen_bond_angstrom": 1.824, "share_of_its_oxygens_on_Si": 0.11, "share_of_its_oxygens_on_Hf": 0.61}}, "Si_O_Si_bridges": 46, "oxygens_on_one_Si": 4, "O_O_bonds": 0}, "structure_from_the_learned_potentials": {"cell_angstrom": [10.5, 10.5, 30.0], "elements": "Si O O Si O O Si O O O O O O O O O O O Si Si O Si O O O O Si Si O O Si O O Si Si O Si O Si Si O O O O Si Si O O O O O O O Si Si O O O Si Si Si O O Si O O O Si O O O Si O Hf Hf O Hf O O O Hf O O Hf O O O O O O Hf Hf Hf O O O O Hf O Hf Hf O O Hf Hf O O Hf O Hf Hf O Hf O Hf O Hf O O O O O Hf O O Hf O O O Hf O O O O O O O O O O O Hf O Hf O Sr O W W O O O W W Sr O O O O O O O W O O O O O O O O W", "tags": "1101100101110010011011110110010001000101000001111001001000110110100010101112221221122122211212112222111212211222211211112211221211212112212211121111111111111111111111111111", "positions_angstrom": [[4.073, 9.812, 11.373], [3.544, 6.864, 9.539], [6.627, 9.704, 5.297], [9.357, 1.814, 11.839], [7.788, 6.507, 11.993], [6.718, 4.893, 7.491], [4.509, 2.993, 8.204], [5.884, 2.925, 9.06], [7.6, 8.615, 7.589], [0.132, 0.82, 12.147], [5.316, 5.884, 11.234], [6.919, 9.812, 9.964], [5.556, 5.339, 5.154], [1.045, 4.351, 5.814], [4.045, 9.829, 9.768], [8.348, 3.036, 8.154], [1.243, 9.675, 5.428], [7.474, 4.734, 10.074], [1.138, 5.951, 11.079], [0.204, 8.68, 6.204], [4.101, 8.236, 11.756], [6.956, 10.244, 11.537], [2.739, 0.061, 11.946], [0.778, 7.218, 10.129], [4.457, 6.346, 7.273], [5.94, 7.161, 13.765], [3.97, 6.766, 11.091], [7.862, 9.688, 6.374], [9.864, 2.401, 6.117], [0.981, 4.577, 10.264], [4.021, 10.445, 8.314], [7.293, 3.114, 5.706], [2.915, 6.08, 5.18], [0.702, 3.058, 9.778], [3.371, 5.82, 8.336], [4.822, 3.277, 6.624], [7.117, 3.914, 8.734], [7.972, 0.99, 11.656], [1.555, 5.878, 6.07], [6.866, 6.071, 10.75], [3.652, 4.265, 8.754], [3.831, 10.454, 5.193], [1.917, 5.953, 7.651], [3.85, 1.557, 8.403], [6.113, 4.17, 6.152], [1.384, 0.528, 11.15], [6.846, 7.224, 9.622], [9.515, 3.05, 15.936], [5.393, 0.086, 11.921], [1.891, 1.73, 6.046], [5.171, 9.845, 7.332], [1.719, 1.913, 10.356], [8.015, 0.734, 6.862], [0.844, 2.901, 6.551], [7.384, 7.553, 13.174], [9.223, 9.119, 5.696], [2.683, 10.059, 7.478], [0.941, 3.118, 8.164], [0.211, 8.6, 9.419], [7.624, 8.567, 9.199], [2.395, 0.167, 5.991], [0.413, 5.829, 12.55], [0.57, 5.135, 15.347], [8.362, 2.306, 6.683], [0.964, 9.832, 10.144], [4.749, 7.971, 5.274], [0.517, 7.113, 5.813], [4.431, 6.442, 5.659], [9.14, 8.552, 9.762], [0.293, 8.938, 7.811], [9.771, 2.617, 10.468], [5.069, 9.499, 5.733], [9.019, 6.304, 16.793], [2.404, 3.42, 18.5], [4.894, 6.375, 15.223], [3.813, 9.193, 23.027], [4.93, 7.444, 23.316], [6.295, 0.441, 24.788], [10.412, 0.538, 21.255], [3.812, 5.698, 23.027], [4.928, 0.443, 23.313], [6.035, 9.441, 19.382], [5.102, 4.15, 21.238], [7.594, 9.187, 24.416], [3.813, 2.195, 23.025], [10.322, 7.465, 21.103], [9.063, 5.69, 23.028], [6.34, 2.187, 22.83], [8.738, 0.437, 24.838], [8.832, 5.395, 19.441], [5.878, 2.315, 20.613], [2.345, 9.191, 24.42], [0.616, 5.585, 20.446], [3.489, 3.945, 24.84], [3.027, 6.218, 14.417], [2.336, 4.286, 20.632], [8.738, 3.936, 24.837], [4.928, 3.946, 23.313], [8.743, 7.439, 24.844], [7.59, 2.186, 24.414], [0.653, 9.216, 20.498], [6.695, 8.363, 16.134], [1.383, 9.18, 18.588], [2.342, 2.193, 24.415], [4.301, 9.279, 20.56], [1.046, 3.944, 24.789], [9.065, 9.187, 23.027], [7.17, 5.175, 20.466], [10.266, 3.867, 21.246], [10.182, 7.439, 23.319], [10.178, 3.938, 23.314], [1.094, 9.182, 22.836], [7.593, 5.688, 24.416], [7.826, 8.216, 18.243], [5.738, 7.749, 17.98], [3.494, 7.446, 24.846], [2.283, 1.766, 21.01], [4.53, 7.472, 21.286], [3.938, 4.819, 18.404], [2.489, 10.246, 20.769], [6.341, 9.185, 22.832], [6.301, 7.439, 24.79], [9.45, 4.422, 17.592], [9.561, 9.908, 19.285], [6.296, 3.942, 24.788], [2.342, 5.694, 24.419], [4.167, 7.827, 16.451], [1.09, 2.187, 22.832], [7.69, 3.338, 21.049], [9.36, 2.24, 20.468], [6.341, 5.689, 22.831], [1.095, 2.058, 19.526], [1.091, 5.687, 22.834], [7.539, 0.98, 20.176], [9.125, 2.793, 13.108], [3.489, 0.445, 24.838], [9.062, 2.186, 23.024], [6.312, 3.798, 19.076], [1.051, 7.438, 24.795], [1.047, 0.443, 24.789], [5.004, 0.551, 21.256], [3.842, 5.703, 20.324], [2.186, 6.813, 20.142], [10.179, 0.438, 23.314], [1.492, 7.624, 16.37], [0.107, 0.949, 17.18], [7.322, 3.807, 16.724], [2.528, 8.713, 17.18], [1.572, 5.233, 13.961], [7.412, 9.038, 12.502], [4.892, 2.389, 17.246], [1.965, 2.562, 16.858], [5.61, 3.995, 17.286], [7.794, 10.05, 18.916], [3.555, 2.071, 15.201], [2.15, 3.604, 13.685], [5.847, 6.392, 19.537], [9.587, 9.22, 16.339], [2.673, 5.997, 11.702], [5.942, 6.0, 16.958], [3.784, 2.26, 19.794], [2.536, 10.23, 16.27], [8.129, 3.21, 14.679], [9.248, 2.69, 18.591], [7.507, 4.782, 14.311], [3.882, 8.509, 18.72], [0.754, 4.757, 18.496], [8.515, 7.578, 14.354], [6.832, 2.055, 14.66], [7.745, 0.441, 17.462], [4.7, 4.356, 15.605], [8.464, 7.902, 16.195]]}, "structure_after_r2SCAN": {"cell_angstrom": [10.5, 10.5, 30.0], "elements": "Si O O Si O O Si O O O O O O O O O O O Si Si O Si O O O O Si Si O O Si O O Si Si O Si O Si Si O O O O Si Si O O O O O O O Si Si O O O Si Si Si O O Si O O O Si O O O Si O Hf Hf O Hf O O O Hf O O Hf O O O O O O Hf Hf Hf O O O O Hf O Hf Hf O O Hf Hf O O Hf O Hf Hf O Hf O Hf O Hf O O O O O Hf O O Hf O O O Hf O O O O O O O O O O O Hf O Hf O Sr O W W O O O W W Sr O O O O O O O W O O O O O O O O W", "tags": "1101100101110010011011110110010001000101000001111001001000110110100010101112221221122122211212112222111212211222211211112211221211212112212211121111111111111111111111111111", "positions_angstrom": [[4.063, 9.836, 11.36], [3.559, 6.854, 9.543], [6.627, 9.704, 5.297], [9.344, 1.872, 11.803], [7.864, 6.636, 11.901], [6.718, 4.893, 7.491], [4.509, 2.993, 8.204], [5.884, 2.93, 9.059], [7.6, 8.615, 7.589], [0.082, 0.826, 12.091], [5.344, 5.914, 11.261], [6.919, 9.909, 9.869], [5.556, 5.339, 5.154], [1.045, 4.351, 5.814], [4.029, 9.812, 9.754], [8.348, 3.036, 8.154], [1.243, 9.675, 5.428], [7.466, 4.78, 10.05], [1.152, 5.99, 11.1], [0.204, 8.68, 6.204], [4.114, 8.263, 11.751], [6.95, 10.362, 11.438], [2.715, 0.062, 11.916], [0.781, 7.242, 10.134], [4.457, 6.346, 7.273], [6.086, 7.377, 13.688], [3.995, 6.789, 11.095], [7.862, 9.688, 6.374], [9.864, 2.401, 6.117], [1.018, 4.61, 10.281], [4.021, 10.445, 8.314], [7.293, 3.114, 5.706], [2.915, 6.08, 5.18], [0.723, 3.094, 9.782], [3.371, 5.82, 8.336], [4.822, 3.277, 6.624], [7.117, 3.914, 8.734], [7.918, 1.142, 11.553], [1.555, 5.878, 6.07], [6.882, 6.128, 10.739], [3.652, 4.265, 8.754], [3.831, 10.454, 5.193], [1.917, 5.953, 7.651], [3.85, 1.557, 8.403], [6.113, 4.17, 6.152], [1.361, 0.543, 11.131], [6.789, 7.287, 9.615], [9.73, 3.371, 15.748], [5.383, 0.142, 11.857], [1.891, 1.73, 6.046], [5.171, 9.845, 7.332], [1.727, 1.941, 10.367], [8.015, 0.734, 6.862], [0.844, 2.901, 6.551], [7.532, 7.717, 13.078], [9.223, 9.119, 5.696], [2.683, 10.059, 7.478], [0.941, 3.118, 8.164], [0.196, 8.614, 9.42], [7.607, 8.606, 9.194], [2.395, 0.167, 5.991], [0.444, 5.934, 12.582], [0.714, 5.452, 15.466], [8.362, 2.306, 6.683], [0.948, 9.862, 10.108], [4.749, 7.971, 5.274], [0.517, 7.113, 5.813], [4.431, 6.442, 5.659], [9.124, 8.564, 9.755], [0.293, 8.938, 7.811], [9.783, 2.679, 10.441], [5.069, 9.499, 5.733], [9.233, 6.795, 16.673], [2.741, 3.93, 18.318], [4.977, 6.782, 15.162], [4.161, 9.781, 22.868], [5.278, 8.032, 23.157], [6.643, 1.03, 24.63], [10.648, 1.115, 21.093], [4.159, 6.286, 22.869], [5.276, 1.031, 23.155], [6.357, 9.992, 19.232], [5.458, 4.712, 21.081], [7.942, 9.775, 24.258], [4.161, 2.783, 22.867], [10.716, 8.052, 20.941], [9.411, 6.278, 22.869], [6.687, 2.775, 22.671], [9.086, 1.025, 24.68], [9.256, 5.966, 19.282], [6.241, 2.885, 20.464], [2.693, 9.78, 24.262], [0.94, 6.139, 20.235], [3.837, 4.533, 24.681], [3.065, 6.582, 14.369], [2.687, 4.787, 20.506], [9.086, 4.524, 24.679], [5.276, 4.534, 23.155], [9.09, 8.027, 24.686], [7.938, 2.775, 24.256], [0.957, 9.857, 20.386], [6.93, 8.898, 15.942], [1.694, 9.814, 18.487], [2.69, 2.782, 24.257], [4.611, 9.882, 20.422], [1.394, 4.532, 24.631], [9.412, 9.775, 22.868], [7.58, 5.759, 20.266], [10.618, 4.436, 21.083], [10.53, 8.027, 23.16], [10.526, 4.527, 23.156], [1.441, 9.77, 22.678], [7.941, 6.276, 24.258], [8.102, 8.766, 18.028], [6.023, 8.299, 17.823], [3.842, 8.034, 24.688], [2.681, 2.435, 20.875], [4.818, 8.057, 21.118], [4.284, 5.322, 18.26], [2.811, 10.866, 20.654], [6.689, 9.773, 22.674], [6.649, 8.027, 24.631], [9.892, 4.926, 17.282], [9.847, 10.444, 19.107], [6.644, 4.53, 24.629], [2.69, 6.282, 24.261], [4.39, 8.31, 16.34], [1.437, 2.775, 22.673], [8.048, 3.93, 20.881], [9.711, 2.838, 20.268], [6.688, 6.277, 22.673], [1.458, 2.611, 19.398], [1.438, 6.276, 22.675], [7.864, 1.583, 19.931], [9.175, 2.817, 13.085], [3.836, 1.033, 24.68], [9.41, 2.774, 22.865], [6.694, 4.386, 18.912], [1.399, 8.026, 24.636], [1.395, 1.032, 24.631], [5.365, 1.131, 21.104], [4.198, 6.235, 20.186], [2.545, 7.267, 19.833], [10.526, 1.026, 23.156], [1.736, 7.985, 16.485], [0.44, 1.406, 16.968], [7.608, 4.303, 16.51], [2.778, 9.19, 17.106], [1.664, 5.508, 14.009], [7.498, 9.174, 12.354], [5.252, 2.884, 17.175], [2.322, 3.012, 16.705], [5.923, 4.51, 17.177], [8.092, 10.608, 18.72], [4.022, 2.408, 15.128], [2.314, 3.918, 13.782], [6.18, 6.954, 19.376], [9.852, 9.662, 16.039], [2.692, 6.038, 11.718], [6.191, 6.509, 16.788], [4.17, 2.822, 19.631], [2.721, 10.617, 16.051], [8.234, 3.488, 14.616], [9.631, 3.26, 18.383], [7.808, 5.047, 14.037], [4.198, 9.136, 18.566], [1.127, 5.254, 18.302], [8.696, 7.851, 14.2], [6.803, 2.466, 14.634], [8.053, 0.975, 17.247], [4.906, 4.796, 15.522], [8.683, 8.378, 16.017]]}, "run_times": ["melt and quench of 2 cells with the learned potential PET-MAD, 64 runs (172 atoms): 2,326 to 5,954 s each on 4 vCPUs (AMD EPYC, Intel Xeon).", "r²SCAN relaxation, 128 runs (172 atoms): 147 to 1,812 s each on 16 vCPUs (AMD EPYC, Intel Xeon).", "HSE06 single point, 4 runs (172 atoms): 486 to 867 s each on 16 vCPUs (AMD EPYC, Intel Xeon)."]}